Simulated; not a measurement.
{"formula": "MnTa2Te6", "space_group": "C2/m", "property": "Bader charges", "method": {"name": "r²SCAN+rVV10, with Bader's analysis of the density", "program": "our DFT code", "known_error": "In our tests on over 100 crystals, our DFT code's and VASP's mean charges of an element differed by 0.01 e in the median, and by about 0.3 e at most, in perchlorates, where our DFT code's match a calculation with all the electrons."}, "notes": ["Sites are numbered by element in the order of the structure's list, and are given only where an element's atoms differ by 0.05 e or more.", "A Bader charge is not an oxidation state: in a salt it's usually smaller, and in an alloy it also counts how the atoms share the space.", "Our own script averages the atoms' charges, and gives any maximum of the density on a bond between two like atoms of a non-metal or metalloid to those atoms.", "Electrons between the atoms, as in an electride, count as an atom's unless the density has a maximum there.", "The values leave out spin–orbit coupling.", "The remaining notes are on the crystal's structure and ground state.", "r²SCAN+rVV10 can give a metal moments that are too large, or that the real one lacks, and can choose the wrong order."], "caution": "The crystal's structure or ground state is in some doubt; see the notes after the results.", "structure": {"cell": {"a": 14.704, "b": 3.66, "c": 9.34, "beta": 106.9}, "sites": [["Mn", "2a", 0, 0, 0], ["Ta", "4i", 0.3107, 0, 0.6299], ["Te", "4i", 0.0366, 0, 0.3018], ["Te", "4i", 0.3249, 0, 0.3416], ["Te", "4i", 0.3601, 0, 0.9529]], "relaxed_in": "r²SCAN+rVV10", "starting_structure": "a calculated one from the Alexandria database"}, "values": {"mean_charges_e": {"Mn": 0.83, "Ta": 1.19, "Te": -0.54}, "charges_of_unlike_sites_e": {"Te1": -0.53, "Te2": -0.61, "Te3": -0.46}, "mean_basin_volumes_Å3": {"Mn": 12.2, "Ta": 15.8, "Te": 32.8}}, "ground_state": {"method": "r²SCAN+rVV10", "program": "our DFT code", "energy_above_hull_meV_per_atom": 21, "magnetic_order": "antiferromagnetic", "kind_of_order_is_decided_in_this_method": false}, "notes_on_the_results": {"notes": ["The remaining notes are on the crystal's structure and ground state.", "The magnetic order is undecided, since the lowest states are too close to rank with confidence.", "In its magnetic order, a distortion shifts atoms by up to 0.03 Å, which is averaged out in the structure that is given."]}, "run_times": {"this_property": ["Our DFT code, r²SCAN+rVV10 single point with Bader charges (36 atoms, 192 k-points, spin-polarised): 9.6 min on 32 vCPUs (AMD EPYC)."]}}